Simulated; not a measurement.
{"formula": "Li16Ta2ON8", "space_group": "R-3", "property": "electric field gradients and quadrupole couplings", "method": {"name": "r²SCAN", "program": "dft", "known_error": "In our tests on 74 crystals, 83 quadrupole couplings of various elements lay typically 10% from the measured ones, and within 25% four times in five, though small ones can be far off."}, "notes": ["The gradients are for atoms at rest. Vzz is the tensor's principal value of largest size. A coupling is the size of eQVzz/h, for the isotope's tabulated quadrupole moment Q (Stone, IAEA, INDC(NDS)-0833, 2021). A site's number counts its element's sites in the structure's order.", "Spin–orbit coupling is left out, which can move the gradients at and beside Ta. In our tests it moved some heavy elements' by next to nothing, and Bi's in Bi₂Se₃ by over half.", "The remaining notes are on the crystal's structure and ground state.", "The gap in r²SCAN is typically 20 to 30% too narrow, by our tests."], "caution": "Some of these results are doubtful; see the notes after them.", "values": {"sites": {"Li1": {"Vzz_1e21_V_per_m2": -0.061, "asymmetry": 0.0, "isotope": "7Li", "quadrupole_coupling_size_MHz": 0.059, "highest_NQR_line_MHz": 0.03}, "Li2": {"Vzz_1e21_V_per_m2": 0.119, "asymmetry": 0.0, "isotope": "7Li", "quadrupole_coupling_size_MHz": 0.115, "highest_NQR_line_MHz": 0.058}, "Li3": {"Vzz_1e21_V_per_m2": -0.141, "asymmetry": 0.75, "isotope": "7Li", "quadrupole_coupling_size_MHz": 0.137, "highest_NQR_line_MHz": 0.075}, "Li4": {"Vzz_1e21_V_per_m2": 0.167, "asymmetry": 0.91, "isotope": "7Li", "quadrupole_coupling_size_MHz": 0.162, "highest_NQR_line_MHz": 0.091}, "Ta": {"Vzz_1e21_V_per_m2": 2.56, "asymmetry": 0.0, "isotope": "181Ta", "quadrupole_coupling_size_MHz": 197, "highest_NQR_line_MHz": 42.1}, "O": {"Vzz_1e21_V_per_m2": -0.83, "asymmetry": 0.0, "isotope": "17O", "quadrupole_coupling_size_MHz": 0.514, "highest_NQR_line_MHz": 0.154}, "N1": {"Vzz_1e21_V_per_m2": -1.44, "asymmetry": 0.0, "Vzz_axis": "along c (towards a neighbouring Ta)", "isotope": "14N", "quadrupole_coupling_size_MHz": 0.711, "highest_NQR_line_MHz": 0.533}, "N2": {"Vzz_1e21_V_per_m2": -2.17, "asymmetry": 0.33, "Vzz_axis": "along its bonds to Li and Ta", "isotope": "14N", "quadrupole_coupling_size_MHz": 1.07, "highest_NQR_line_MHz": 0.894}}}, "structure": {"cell": {"a": 5.939, "c": 25.298}, "sites": [["Li", "6c", 0, 0, 0.0775], ["Li", "6c", 0, 0, 0.4174], ["Li", "18f", 0.0076, 0.3676, 0.3097], ["Li", "18f", 0.0239, 0.3898, 0.8085], ["Ta", "6c", 0, 0, 0.2494], ["O", "3a", 0, 0, 0], ["N", "6c", 0, 0, 0.3265], ["N", "18f", 0.0011, 0.3119, 0.2246]], "relaxed_in": "r²SCAN", "starting_structure": "a calculated one from the Materials Project"}, "ground_state": {"method": "r²SCAN", "program": "dft", "energy_above_hull_meV_per_atom": 0, "magnetic_order": "none"}, "notes_on_the_results": {"notes": ["By Löwdin's projections, N1's p orbital along the axis of Vzz holds 1.54 electrons, and the two across it 1.57 each on average; N2's p orbital along the axis of Vzz holds 1.54 electrons, and the two across it 1.56 each on average. These counts move charge from anions to cations, so they compare only between sites with like neighbours, and to about 0.03 electron. In our tests an imbalance of under 0.2 electron followed the gradient poorly.", "Where the asymmetry is near 1, Vzz's sign and axis say little."]}, "run_times": {"this_property": ["r²SCAN single point with electric field gradients (27 atoms, 196 k-points): 8 s on 16 vCPUs (AMD EPYC).", "r²SCAN single point (27 atoms, 196 k-points): 9 s on 16 vCPUs (AMD EPYC).", "Together these used 4.5 vCPU-minutes."]}}